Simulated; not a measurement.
{"formula": "C17H20N2O", "space_group": "P1", "property": "relaxed structure and formation energy", "method": {"name": "r²SCAN+rVV10", "program": "dft", "known_error": "On molecular and organic crystals with hydrogen in our tests, none with a Hubbard U, it put 14 formation energies 0.1 eV per atom below their measured enthalpies, and made volumes 5% too small, on average. Its competing phases and elements may have used any of our builds. Put on one zero, their energies agreed within 0.13 meV per atom in nine of ten, but about one magnetic run in fifty ended in another state."}, "notes": ["The hull is built from a list of measured and predicted phases of these elements, in the same method. Most of those were relaxed by a learned potential and then loosely by DFT, which in a few left the potential's cell as it was.", "The formation energy leaves out zero-point energy, which matters with so much hydrogen, and in our tests those of compounds rich in N–H bonds lay 0.06 to 0.19 eV per atom below their measured enthalpies.", "The cohesive energy is relative to free atoms, and not to free molecules.", "An organic compound can lie far above the hull and still keep, since its bonds change only over high barriers.", "The groups are judged by their atoms' distances, and leave out bonds to metals.", "A label such as C1 counts that element's sites, in the structure's order.", "The formation energy is relative to graphite, H₂ molecules, O₂ molecules and N₂ molecules.", "Our list of phases has no other structure of this formula, so none was compared.", "In a crystal of molecules, the gap in r²SCAN+rVV10 was typically 35 to 45% narrower than by G₀W₀ in our tests."], "values": {"formation_energy_eV_per_atom": -0.12, "energy_above_hull_meV_per_atom": 132, "cohesive_energy_eV_per_atom": 4.87, "band_gap_eV": 3.63, "gap_is_direct": false, "least_direct_gap_eV": 3.69, "density_g_per_cm3": 1.3, "volume_Å3_per_atom": 8.59, "magnetic_order": "none", "covalent_groups_of_non_metals_per_formula_unit": {"C17H20N2O": 1}, "dimensions_of_bonding": 0, "is_polar": true, "nearest_neighbours_Å": {"H–N": 1.01, "C–H": 1.08, "C–O": 1.23, "C–N": 1.35, "C–C": 1.39}, "neighbours": {"C1, C2, C3, C4, C5, C6, C10, C12, C15 and C16": "1 H at 1.08 to 1.09 Å and 2 C at 1.39 to 1.40 Å (C–C–C 119 to 121°)", "C7, C9 and C11": "3 H at 1.09 Å and 1 C at 1.52 to 1.53 Å", "C8": "1 N at 1.48 Å and 3 C (1 at 1.52 and 2 at 1.53 Å)", "C13": "1 O at 1.23 Å and 2 N at 1.35 and 1.42 Å", "C14 and C17": "2 C at 1.39 to 1.40 Å and 1 N at 1.42 Å", "H1, H2, H3, H4, H5, H6, H7, H8, H9, H10, H11, H12, H13, H14, H15, H17, H18, H19 and H20": "1 C at 1.08 to 1.09 Å", "H16": "1 N at 1.01 Å", "O": "1 C at 1.23 Å", "N1": "1 H at 1.01 Å and 2 C at 1.35 and 1.48 Å (C–N–C 125°)", "N2": "3 C at 1.42 Å"}, "lowest_mixture_of_other_formulas": [{"formula": "CH4", "space_group": "I-43m", "share_of_atoms": 0.375, "formation_energy_eV_per_atom": -0.258, "structure_is_from": "the Materials Project"}, {"formula": "C", "share_of_atoms": 0.35}, {"formula": "NH3·H2O", "space_group": "Pbca", "share_of_atoms": 0.175, "formation_energy_eV_per_atom": -0.675}, {"formula": "NH3", "space_group": "P2_13", "share_of_atoms": 0.1, "formation_energy_eV_per_atom": -0.365, "structure_is_from": "the Materials Project"}], "energy_above_that_mixture_meV_per_atom": 132}, "measured": ["Measured at 123 K: a = 6.033 Å, b = 7.782 Å, c = 9.000 Å, α = 115.12°, β = 101.21° and γ = 99.16° (Chem.Commun., 2013; COD 7109769). The relaxed volume is 4.9% smaller. In the measured cell, the relaxed fractional coordinates put every atom but H within 0.09 Å of its measured place, and every H within 0.23 Å. A measured place of H is often rough, above all where it was found with X-rays, which hardly see H and put it too near the atom that it is bonded to.", "Measured: volume 9.03 Å³/atom (123 K, diffraction)."], "structure": {"cell": {"a": 5.903, "b": 7.683, "c": 8.872, "alpha": 114.81, "beta": 101.31, "gamma": 99.78}, "sites": [["C", "1a", 0, 0, 0], ["C", "1a", -0.0133, 0.6076, 0.1499], ["C", "1a", 0.0035, 0.778, 0.2996], ["C", "1a", 0.0557, 0.1639, 0.7795], ["C", "1a", 0.1639, 0.9558, 0.9059], ["C", "1a", 0.1917, 0.0384, 0.7955], ["C", "1a", 0.2338, 0.3709, 0.4703], ["C", "1a", 0.5007, 0.4712, 0.5125], ["C", "1a", 0.5396, 0.6911, 0.5607], ["C", "1a", 0.5794, 0.5957, 0.0242], ["C", "1a", 0.5917, 0.3682, 0.357], ["C", "1a", 0.5991, 0.7669, 0.1738], ["C", "1a", 0.6426, 0.3045, 0.6881], ["C", "1a", 0.7747, 0.5151, 0.0103], ["C", "1a", 0.8101, 0.8587, 0.3122], ["C", "1a", 0.8627, 0.1249, 0.9835], ["C", "1a", 0.8905, 0.2074, 0.8729], ["H", "1a", 0.0784, 0.2299, 0.6949], ["H", "1a", 0.1377, 0.545, 0.1403], ["H", "1a", 0.1703, 0.8506, 0.4057], ["H", "1a", 0.1317, 0.376, 0.3562], ["H", "1a", 0.1657, 0.4495, 0.5787], ["H", "1a", 0.2026, 0.2146, 0.4411], ["H", "1a", 0.272, 0.8595, 0.9203], ["H", "1a", 0.3217, 0.0098, 0.7237], ["H", "1a", 0.4127, 0.5225, 0.9181], ["H", "1a", 0.4437, 0.7069, 0.4512], ["H", "1a", 0.4738, 0.7661, 0.671], ["H", "1a", 0.4472, 0.8285, 0.1845], ["H", "1a", 0.4834, 0.3702, 0.2429], ["H", "1a", 0.5788, 0.2133, 0.3272], ["H", "1a", 0.7299, 0.7675, 0.5951], ["H", "1a", 0.7317, 0.6039, 0.7722], ["H", "1a", 0.735, 0.1597, 0.0568], ["H", "1a", 0.7786, 0.4475, 0.3842], ["H", "1a", 0.8185, 0.9892, 0.4287], ["H", "1a", 0.9796, 0.9385, 0.088], ["O", "1a", 0.5559, 0.1324, 0.5694], ["N", "1a", 0.6423, 0.4693, 0.6685], ["N", "1a", 0.7579, 0.341, 0.8585]], "relaxed_in": "r²SCAN+rVV10", "before_relaxation": {"source": "a measured one from the Crystallography Open Database", "space_group": "P1", "cell": {"a": 6.033, "b": 7.782, "c": 9, "alpha": 115.12, "beta": 101.21, "gamma": 99.16}, "sites": [["C", "1a", 0, 0, 0], ["C", "1a", 0.0001, 0.6078, 0.1466], ["C", "1a", 0.0182, 0.7755, 0.2958], ["C", "1a", 0.0651, 0.1628, 0.787], ["C", "1a", 0.1635, 0.9557, 0.9098], ["C", "1a", 0.1957, 0.0374, 0.8028], ["C", "1a", 0.2547, 0.3678, 0.476], ["C", "1a", 0.5133, 0.4672, 0.5196], ["C", "1a", 0.5476, 0.6829, 0.5654], ["C", "1a", 0.5979, 0.5934, 0.0323], ["C", "1a", 0.6094, 0.3661, 0.3694], ["C", "1a", 0.6198, 0.7635, 0.1817], ["C", "1a", 0.6568, 0.3052, 0.6947], ["C", "1a", 0.7905, 0.5161, 0.0139], ["C", "1a", 0.8277, 0.8538, 0.3133], ["C", "1a", 0.8668, 0.1238, 0.9826], ["C", "1a", 0.9, 0.2063, 0.8757], ["H", "1a", 0.0884, 0.2198, 0.7146], ["H", "1a", 0.1314, 0.5555, 0.1351], ["H", "1a", 0.1614, 0.8368, 0.3863], ["H", "1a", 0.1666, 0.3696, 0.3732], ["H", "1a", 0.1954, 0.4386, 0.5723], ["H", "1a", 0.2351, 0.231, 0.4543], ["H", "1a", 0.2529, 0.8697, 0.9214], ["H", "1a", 0.307, 0.0075, 0.7408], ["H", "1a", 0.4529, 0.5304, 0.9436], ["H", "1a", 0.4611, 0.6934, 0.4668], ["H", "1a", 0.4886, 0.748, 0.6633], ["H", "1a", 0.4901, 0.818, 0.1931], ["H", "1a", 0.5176, 0.3673, 0.2674], ["H", "1a", 0.5983, 0.2295, 0.3459], ["H", "1a", 0.7151, 0.7467, 0.5956], ["H", "1a", 0.7233, 0.5777, 0.7613], ["H", "1a", 0.7537, 0.1521, 0.0432], ["H", "1a", 0.7741, 0.4367, 0.3984], ["H", "1a", 0.8405, 0.9688, 0.4153], ["H", "1a", 0.9793, 0.9449, 0.0742], ["O", "1a", 0.577, 0.1358, 0.5778], ["N", "1a", 0.649, 0.4666, 0.6755], ["N", "1a", 0.7714, 0.3412, 0.8617]]}}, "notes_on_the_results": {"notes": ["DFT reaches this structure both by itself and after a learned potential has taken the relaxation's first steps. No distortion of lower symmetry was looked for, except any that an order of spins or orbitals brings, so the crystal may be unstable against one.", "The strongest bonds, judged by their lengths, form separate C₁₇H₂₀ON₂ groups, and the shortest contact between those is H–H at 2.13 Å. Between atoms other than H it is C–O at 3.20 Å.", "No moments survive from a start with parallel spins.", "The band gap is indirect, from the zone-boundary point k = (0, 0.5, 0) to Γ. The least direct gap lies at the zone-boundary point k = (0.5, −0.5, 0.5). Here k is in the reciprocal axes of the conventional cell."]}, "run_times": {"relaxation_and_ground_state": ["The learned potential PET-MAD, first guess at the structure, which DFT may not use (40 atoms): 43 s on 4 vCPUs (AMD EPYC).", "r²SCAN+rVV10 single point, 2 runs (40 atoms, 36 k-points, spin-polarised): 17 to 18 s each on 16 vCPUs (AMD EPYC).", "r²SCAN+rVV10 relaxation, 3 runs (40 atoms): from 14 s (24 k-points, 9 steps) to 22 s (140 k-points, 2 steps) on 16 vCPUs (AMD EPYC), summing to 57 s.", "r²SCAN+rVV10 single point with band energies, 2 runs (40 atoms, 36 k-points): 14 s (bands at 144 k-points) and 15 s (bands at 52 k-points) on 16 vCPUs (AMD EPYC).", "Together these used 35 vCPU-minutes."]}}